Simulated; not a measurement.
{"formula": "Na3SmMn3O3(AsO4)3", "space_group": "P6_3/m", "property": "Bader charges", "method": {"name": "r²SCAN+U (U = 1.7 eV on Mn), with Bader's analysis of the density", "program": "our DFT code", "known_error": "In our tests on ten compounds of lanthanides with 4f in the core, our DFT code's charge on the lanthanide was 0.03 to 0.08 e higher than VASP's, and no other element's differed by more."}, "notes": ["Sites are numbered by element in the order of the structure's list, and are given only where an element's atoms differ by 0.05 e or more.", "A Bader charge is not an oxidation state: in a salt it's usually smaller, and in an alloy it also counts how the atoms share the space.", "Our own script averages the atoms' charges, and gives any maximum of the density on a bond between two like atoms of a non-metal or metalloid to those atoms.", "The remaining notes are on the crystal's structure and ground state.", "Sm is calculated as trivalent, with its 4f electrons held in the core, so their moment and levels are left out. Its PAW file is pslibrary's, regenerated with an added f projector that was set by agreement with VASP.", "Sm's empty 4f level may really lie below the conduction band, and narrow the gap.", "In our tests on oxides, the gap in r²SCAN with a U missed measured ones by 0.5 eV on average, and was about as often too wide as too narrow.", "r²SCAN+U can choose the wrong magnetic order, or give one to a crystal that really has none."], "structure": {"cell": {"a": 11.114, "c": 6.005}, "sites": [["Na", "6h", 0.1024, 0.2628, 0.25], ["Sm", "2c", "1/3", "2/3", 0.25], ["Mn", "6g", 0.5, 0, 0], ["As", "6h", 0.3993, 0.2134, 0.25], ["O", "6h", 0.0868, 0.6136, 0.25], ["O", "6h", 0.2294, 0.1532, 0.25], ["O", "6h", 0.4164, 0.0707, 0.25], ["O", "12i", 0.1754, 0.4837, 0.5199]], "relaxed_in": "r²SCAN+U (U = 1.7 eV on Mn)", "starting_structure": "a measured one from the Crystallography Open Database"}, "values": {"mean_charges_e": {"Na": 0.9, "Sm": 2.33, "Mn": 1.86, "As": 2.81, "O": -1.27}, "charges_of_unlike_sites_e": {"O1": -1.2, "O2": -1.28, "O3": -1.3, "O4": -1.28}, "mean_basin_volumes_Å3": {"Na": 9.4, "Sm": 15.0, "Mn": 7.8, "As": 7.6, "O": 15.1}}, "ground_state": {"method": "r²SCAN+U", "program": "our DFT code", "energy_above_hull_meV_per_atom": 0, "magnetic_order_without_4f_moments": "ferromagnetic"}, "run_times": {"this_property": ["Our DFT code, r²SCAN+U single point with Bader charges (50 atoms, 96 k-points, spin-polarised): 1.9 min on 16 vCPUs (AMD EPYC)."]}}